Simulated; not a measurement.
{"formula": "CdC2H3PO3·H2O", "space_group": "Pmn2_1", "property": "phonon spectrum", "method": {"name": "harmonic phonons by finite displacements in r²SCAN+rVV10", "program": "The DFT code for the forces and phonopy 4.13 for the interpolation, with our own scripts for the force constants and sums", "known_error": "In our tests of r²SCAN on insulators without moments, the highest optical frequency at Γ, without any longitudinal shift, was typically 1.3% from the measured one (91 crystals) and the entropy at 298 K 1.2% (62), with nine in ten within about 6 and 4%, but one soft polar mode was 30% too low."}, "notes": ["The force constants are from frozen waves at 9 distinct wavevectors, on a superlattice that is at least 15 Å across.", "The LO–TO splitting is from Born charges and ε∞ found by perturbation theory with r²SCAN.", "The optical frequencies at Γ are without the shift of the longitudinal modes.", "The sums over the modes are given whether or not the crystal survives to each temperature, and leave out anharmonicity and thermal expansion.", "An instability between the calculated wavevectors could be missed, as could a weak one to a uniform strain.", "The Debye temperature is that of a Debye spectrum with the same mean frequency, and can lie far from the usual one, which rests on the sound waves.", "Wavevectors q are in the reciprocal axes of the conventional cell.", "The remaining notes are on the crystal's structure and ground state.", "The gap in r²SCAN+rVV10 is typically 20 to 30% too narrow, by our tests."], "caution": "Some of these results are doubtful; see the notes after them.", "structure": {"cell": {"a": 5.8, "b": 8.842, "c": 5.05}, "sites": [["Cd", "2a", 0, 0.039, 0], ["H", "2a", 0, 0.407, 0.2966], ["H", "2a", 0, 0.5965, 0.1406], ["H", "2a", 0, 0.5283, 0.7352], ["H", "4b", 0.1333, 0.2013, 0.5482], ["C", "2a", 0, 0.5289, 0.3195], ["C", "2a", 0, 0.5958, 0.5556], ["P", "2a", 0, 0.7972, 0.5768], ["O", "2a", 0, 0.2094, 0.6662], ["O", "2a", 0, 0.8567, 0.2966], ["O", "4b", 0.2129, 0.8517, 0.7371]], "relaxed_in": "r²SCAN+rVV10", "starting_structure": "a measured one from the Crystallography Open Database"}, "values": {"has_imaginary_modes": null, "highest_frequency_cm-1": 3542, "optical_frequencies_at_gamma_cm-1": [63, 72, 81, 82, 86, 93, 94, 100, 119, 143, 148, 154, 165, 172, 174, 205, 207, 208, 220, 225, 229, 304, 311, 313, 321, 348, 359, 402, 408, 418, 421, 460, 471, 501, 506, 575, 583, 619, 630, 736, 741, 787, 798, 799, 810, 960, 962, 977, 984, 989, 998, 1002, 1002, 1018, 1019, 1116, 1131, 1310, 1313, 1415, 1416, 1623, 1624, 1642, 1648, 3137, 3137, 3158, 3158, 3230, 3230, 3489, 3496, 3518, 3519], "highest_longitudinal_frequency_at_gamma_cm-1": 3542, "frequencies_at_zone_boundary_cm-1": {"q = (0, 1/2, 0)": [21, 21, 36, 60, 75, 81, 83, 95, 95, 98, 103, 112, 130, 148, 154, 158, 169, 178, 204, 206, 216, 217, 231, 233, 313, 316, 317, 317, 346, 352, 408, 412, 419, 420, 464, 468, 505, 519, 574, 588, 619, 628, 748, 750, 797, 801, 806, 808, 962, 977, 984, 989, 990, 998, 1002, 1002, 1018, 1019, 1116, 1136, 1310, 1313, 1416, 1416, 1621, 1628, 1642, 1646, 3137, 3137, 3158, 3158, 3230, 3230, 3490, 3495, 3518, 3519], "q = (0, 0, 1/2)": [48, 48, 76, 76, 77, 77, 89, 89, 105, 105, 131, 131, 165, 165, 170, 170, 185, 185, 187, 187, 208, 208, 228, 228, 323, 323, 324, 324, 347, 347, 408, 408, 418, 418, 481, 481, 499, 499, 584, 584, 629, 629, 738, 738, 795, 795, 800, 800, 966, 966, 971, 971, 990, 990, 1008, 1008, 1026, 1026, 1160, 1160, 1272, 1272, 1416, 1416, 1631, 1631, 1647, 1647, 3137, 3137, 3158, 3158, 3231, 3231, 3503, 3503, 3519, 3519], "q = (0, 1/2, 1/2)": [49, 49, 71, 71, 72, 72, 92, 92, 93, 93, 138, 138, 170, 170, 172, 172, 186, 186, 189, 189, 209, 209, 227, 227, 314, 314, 323, 323, 352, 352, 408, 408, 419, 419, 481, 481, 499, 499, 584, 584, 628, 628, 748, 748, 790, 790, 800, 800, 966, 966, 971, 971, 990, 990, 1008, 1008, 1026, 1026, 1160, 1160, 1272, 1272, 1416, 1416, 1633, 1633, 1645, 1645, 3137, 3137, 3158, 3158, 3230, 3230, 3502, 3502, 3519, 3519], "q = (1/2, 1/2, 0)": [51, 51, 58, 58, 91, 91, 101, 101, 109, 109, 118, 118, 145, 145, 158, 158, 182, 182, 197, 197, 207, 207, 235, 235, 305, 305, 330, 330, 354, 354, 406, 406, 428, 428, 470, 470, 504, 504, 580, 580, 627, 627, 747, 747, 787, 787, 806, 806, 962, 962, 994, 994, 1002, 1002, 1013, 1013, 1023, 1023, 1130, 1130, 1312, 1312, 1415, 1415, 1619, 1619, 1643, 1643, 3137, 3137, 3158, 3158, 3230, 3230, 3490, 3490, 3535, 3535], "q = (1/2, 0, 0)": [53, 53, 56, 56, 79, 79, 98, 98, 112, 112, 133, 133, 144, 144, 158, 158, 178, 178, 195, 195, 211, 211, 235, 235, 297, 297, 336, 336, 358, 358, 403, 403, 428, 428, 467, 467, 503, 503, 580, 580, 629, 629, 738, 738, 790, 790, 807, 807, 962, 962, 993, 993, 1002, 1002, 1016, 1016, 1026, 1026, 1129, 1129, 1312, 1312, 1415, 1415, 1619, 1619, 1644, 1644, 3137, 3137, 3158, 3158, 3230, 3230, 3490, 3490, 3536, 3536], "q = (1/2, 1/2, 1/2)": [76, 76, 78, 78, 83, 83, 100, 100, 101, 101, 147, 147, 152, 152, 174, 174, 181, 181, 191, 191, 213, 213, 234, 234, 304, 304, 340, 340, 349, 349, 416, 416, 456, 456, 476, 476, 498, 498, 585, 585, 629, 629, 747, 747, 786, 786, 804, 804, 956, 956, 987, 987, 993, 993, 1010, 1010, 1026, 1026, 1151, 1151, 1272, 1272, 1415, 1415, 1618, 1618, 1644, 1644, 3137, 3137, 3158, 3158, 3231, 3231, 3495, 3495, 3524, 3524], "q = (1/2, 0, 1/2)": [77, 77, 80, 80, 85, 85, 100, 100, 109, 109, 136, 136, 158, 158, 168, 168, 180, 180, 191, 191, 210, 210, 235, 235, 312, 312, 335, 335, 350, 350, 415, 415, 454, 454, 477, 477, 499, 499, 585, 585, 630, 630, 738, 738, 790, 790, 806, 806, 956, 956, 986, 986, 996, 996, 1008, 1008, 1026, 1026, 1151, 1151, 1272, 1272, 1415, 1415, 1617, 1617, 1644, 1644, 3137, 3137, 3158, 3158, 3231, 3231, 3495, 3495, 3525, 3525]}, "dispersion_cm-1": {"(ζ, 0, 0)": {"ζ = 0": [0, 0, 0, 63, 72, 81, 86, 93, 94, 100, 119, 125, 143, 148, 154, 165, 172, 174, 205, 208, 209, 220, 225, 239, 304, 311, 317, 321, 347, 359, 403, 408, 421, 433, 460, 472, 501, 506, 575, 583, 628, 630, 736, 741, 787, 798, 799, 810, 960, 977, 984, 989, 998, 1002, 1002, 1011, 1019, 1046, 1116, 1131, 1310, 1313, 1415, 1416, 1623, 1624, 1642, 1648, 3137, 3137, 3158, 3158, 3230, 3230, 3489, 3496, 3519, 3542], "ζ = 1/4*": [30, 31, 55, 65, 77, 83, 87, 95, 99, 119, 122, 124, 144, 146, 155, 161, 173, 176, 200, 200, 212, 221, 225, 238, 300, 301, 329, 332, 350, 359, 402, 406, 424, 436, 461, 470, 502, 505, 578, 581, 628, 630, 737, 740, 787, 796, 801, 810, 958, 973, 989, 992, 1002, 1002, 1002, 1015, 1020, 1040, 1122, 1131, 1311, 1313, 1415, 1416, 1620, 1622, 1642, 1646, 3137, 3137, 3158, 3158, 3230, 3230, 3489, 3493, 3526, 3541], "ζ = 1/2": [53, 53, 56, 56, 79, 79, 98, 98, 112, 112, 133, 133, 144, 144, 158, 158, 178, 178, 195, 195, 211, 211, 235, 235, 297, 297, 336, 336, 358, 358, 403, 403, 428, 428, 467, 467, 503, 503, 580, 580, 629, 629, 738, 738, 790, 790, 807, 807, 962, 962, 993, 993, 1002, 1002, 1016, 1016, 1026, 1026, 1129, 1129, 1312, 1312, 1415, 1415, 1619, 1619, 1644, 1644, 3137, 3137, 3158, 3158, 3230, 3230, 3490, 3490, 3536, 3536]}, "(0, ζ, 0)": {"ζ = 0": [0, 0, 0, 63, 72, 81, 82, 86, 93, 94, 100, 119, 143, 148, 154, 165, 172, 177, 205, 207, 208, 220, 229, 236, 304, 311, 313, 321, 347, 364, 403, 413, 418, 421, 460, 471, 506, 519, 575, 587, 619, 630, 736, 755, 798, 799, 810, 810, 962, 977, 984, 989, 990, 998, 1002, 1002, 1018, 1019, 1116, 1136, 1310, 1314, 1416, 1416, 1623, 1624, 1642, 1648, 3137, 3137, 3158, 3158, 3230, 3230, 3489, 3496, 3518, 3519], "ζ = 1/4*": [14, 15, 24, 61, 76, 79, 81, 91, 95, 95, 100, 116, 137, 149, 154, 161, 171, 176, 205, 206, 211, 219, 230, 234, 308, 314, 315, 320, 346, 359, 405, 413, 419, 421, 461, 470, 505, 519, 575, 587, 619, 629, 741, 754, 798, 800, 807, 809, 962, 977, 984, 989, 989, 998, 1002, 1003, 1018, 1019, 1116, 1136, 1310, 1313, 1416, 1416, 1622, 1627, 1642, 1647, 3137, 3137, 3158, 3158, 3230, 3230, 3490, 3495, 3518, 3519], "ζ = 1/2": [21, 21, 36, 60, 75, 81, 83, 95, 95, 98, 103, 112, 130, 148, 154, 158, 169, 178, 204, 206, 216, 217, 231, 233, 313, 316, 317, 317, 346, 352, 408, 412, 419, 420, 464, 468, 505, 519, 574, 588, 619, 628, 748, 750, 797, 801, 806, 808, 962, 977, 984, 989, 990, 998, 1002, 1002, 1018, 1019, 1116, 1136, 1310, 1313, 1416, 1416, 1621, 1628, 1642, 1646, 3137, 3137, 3158, 3158, 3230, 3230, 3490, 3495, 3518, 3519]}, "(0, 0, ζ)": {"ζ = 0": [0, 0, 0, 63, 72, 81, 82, 89, 93, 94, 100, 120, 147, 148, 154, 165, 174, 187, 207, 208, 220, 221, 225, 229, 304, 313, 314, 321, 348, 359, 408, 408, 418, 421, 460, 471, 501, 509, 583, 585, 619, 630, 736, 741, 787, 798, 799, 811, 960, 962, 977, 989, 996, 998, 1002, 1002, 1018, 1019, 1131, 1159, 1311, 1313, 1415, 1418, 1624, 1635, 1644, 1648, 3137, 3137, 3158, 3158, 3230, 3230, 3496, 3506, 3518, 3519], "ζ = 1/4*": [10, 34, 59, 71, 77, 81, 84, 95, 97, 102, 128, 132, 152, 157, 165, 167, 180, 183, 195, 196, 211, 212, 224, 230, 311, 317, 320, 323, 347, 355, 413, 414, 414, 414, 471, 477, 499, 505, 585, 585, 622, 630, 737, 740, 789, 799, 799, 805, 961, 966, 975, 982, 989, 997, 1012, 1013, 1014, 1014, 1144, 1162, 1291, 1293, 1415, 1417, 1627, 1634, 1645, 1648, 3137, 3137, 3158, 3158, 3230, 3230, 3498, 3505, 3518, 3519], "ζ = 1/2": [48, 48, 76, 76, 77, 77, 89, 89, 105, 105, 131, 131, 165, 165, 170, 170, 185, 185, 187, 187, 208, 208, 228, 228, 323, 323, 324, 324, 347, 347, 408, 408, 418, 418, 481, 481, 499, 499, 584, 584, 629, 629, 738, 738, 795, 795, 800, 800, 966, 966, 971, 971, 990, 990, 1008, 1008, 1026, 1026, 1160, 1160, 1272, 1272, 1416, 1416, 1631, 1631, 1647, 1647, 3137, 3137, 3158, 3158, 3231, 3231, 3503, 3503, 3519, 3519]}}, "density_of_states": {"bin_width_cm-1": 200, "percent_of_modes": [25, 13, 13, 8, 9, 8, 3, 3, 5, 0, 0, 0, 0, 0, 0, 5, 3, 5]}, "mean_frequency_cm-1": 940, "mean_frequency_by_element_cm-1": {"Cd": 121, "H": 1636, "C": 744, "P": 602, "O": 456}, "debye_temperature_of_the_mean_frequency_K": 1803, "widest_gap_cm-1": 1489, "branch_groups": [{"branches": 24, "range_cm-1": [0, 239], "kinetic_energy_percent": {"O": 42, "Cd": 23, "C": 19}}, {"branches": 6, "range_cm-1": [297, 364], "kinetic_energy_percent": {"O": 63, "H": 15}}, {"branches": 6, "range_cm-1": [402, 481], "kinetic_energy_percent": {"O": 43, "H": 37, "C": 14}}, {"branches": 2, "range_cm-1": [497, 519], "kinetic_energy_percent": {"O": 63, "C": 16, "P": 11}}, {"branches": 2, "range_cm-1": [574, 589], "kinetic_energy_percent": {"O": 60, "P": 24}}, {"branches": 2, "range_cm-1": [619, 630], "kinetic_energy_percent": {"H": 47, "C": 35, "O": 13}}, {"branches": 2, "range_cm-1": [736, 755], "kinetic_energy_percent": {"C": 33, "P": 27, "H": 27, "O": 13}}, {"branches": 4, "range_cm-1": [786, 811], "kinetic_energy_percent": {"H": 90}}, {"branches": 10, "range_cm-1": [956, 1046], "kinetic_energy_percent": {"H": 50, "O": 27, "P": 13, "C": 10}}, {"branches": 2, "range_cm-1": [1116, 1162], "kinetic_energy_percent": {"O": 60, "P": 38}}, {"branches": 2, "range_cm-1": [1272, 1314], "kinetic_energy_percent": {"H": 71, "C": 28}}, {"branches": 2, "range_cm-1": [1415, 1418], "kinetic_energy_percent": {"H": 83, "C": 17}}, {"branches": 2, "range_cm-1": [1617, 1635], "kinetic_energy_percent": {"H": 84}}, {"branches": 2, "range_cm-1": [1642, 1648], "kinetic_energy_percent": {"C": 76, "H": 23}}, {"branches": 2, "range_cm-1": [3137, 3137], "kinetic_energy_percent": {"H": 95}}, {"branches": 2, "range_cm-1": [3158, 3158], "kinetic_energy_percent": {"H": 92}}, {"branches": 2, "range_cm-1": [3230, 3231], "kinetic_energy_percent": {"H": 90, "C": 10}}, {"branches": 2, "range_cm-1": [3489, 3506], "kinetic_energy_percent": {"H": 96}}, {"branches": 2, "range_cm-1": [3518, 3542], "kinetic_energy_percent": {"H": 92}}], "zero_point_energy_meV_per_atom": 174.8, "vibrational_free_energy_meV_per_atom": {"50 K": 175, "100 K": 173, "200 K": 165, "298 K": 152, "600 K": 89, "1000 K": -38}, "vibrational_entropy_J_per_K_mol_atoms": {"50 K": 1.6, "100 K": 4.6, "200 K": 10.2, "298 K": 14.7, "600 K": 25.4, "1000 K": 35.2}, "isochoric_heat_capacity_J_per_K_mol_atoms": {"50 K": 2.9, "100 K": 6.1, "200 K": 10.0, "298 K": 12.8, "600 K": 17.7, "1000 K": 20.5}, "isochoric_specific_heat_at_298_K_J_per_g_K": 0.703, "mean_on_site_force_constant_N_per_m": {"Cd": 147, "H": 242, "C": 776, "P": 925, "O": 382}, "rms_displacement_along_one_axis_at_298_K_Å": null, "rms_displacement_along_one_axis_at_0_K_Å": null, "rms_displacement_by_axis_at_298_K_Å": null}, "ground_state": {"method": "r²SCAN+rVV10", "program": "dft", "energy_above_hull_meV_per_atom": 140, "magnetic_order": "none"}, "notes_on_the_results": {"notes": ["No mode is imaginary at the wavevectors that were calculated. Between them the interpolation dips to 11i cm⁻¹ in a few modes, which is probably its own error. Calculated directly at q = (0, 0, 1/6), where it gave 11i, the lowest mode is 16 cm⁻¹.", "The zone's boundary is listed only where a wave doubles the cell. The softest mode there has 55% of its kinetic energy on Cd, 29% on O and 13% on P, and moves the atoms mostly along a.", "The displacements are unsettled and may be far off, and the sums at 50 to 200 K are less sure than the rest, since they rest on the longest waves, which the interpolation makes too soft.", "A mode at Γ or on the zone's boundary is too soft, beside the calculation's noise, to be sure of its frequency or that it's real.", "The dispersion's lines are in the reciprocal axes of the conventional cell, and run from Γ up to the wave that doubles the primitive cell. A point with * is interpolated, which is least sure for the lowest branches, and can make a real mode imaginary. At ζ = 0 the longitudinal modes have their shift for that direction. Here the interpolation may well make the lowest modes too soft.", "The remaining notes are on the crystal's structure and ground state.", "The crystal's relaxation moved far from the starting structure.", "Its volume ends 10% smaller and its cell's b ends 10% shorter than in the measured structure from which it began. The calculation leaves out thermal and zero-point expansion."]}, "run_times": {"this_property": ["r²SCAN+rVV10 single point, 2 runs (26 atoms): 33 s (64 k-points) and 37 s (72 k-points) on 4 vCPUs (Intel Xeon).", "r²SCAN+rVV10 single point, 302 runs: from 4 s (26 atoms, 64 k-points) to 2.0 min (156 atoms, 12 k-points) on 16 vCPUs, summing to 2.3 h.", "r²SCAN DFPT permittivity and Born charges with their ground state (26 atoms, 36 k-points, further k-points of its own for the field's response): 10 s on 16 vCPUs (AMD EPYC).", "phonopy, phonon spectrum and thermal properties from given force constants (26 atoms): 18 s on 4 vCPUs (Intel Xeon).", "phonopy, phonon density of states from given force constants (26 atoms): 3 s on 4 vCPUs (Intel Xeon).", "phonopy, phonon dispersion from given force constants (26 atoms): 4 s on 4 vCPUs (Intel Xeon).", "Together these used 38 vCPU-hours."]}}